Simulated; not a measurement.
{"series": "CHCHCCHCO*, on the clean faces of conductors", "what_changes": "the face", "about": "These values are gathered from the members' own records, and the series may have further members that aren't given here. A pair of members is compared in the methods that have both. The methods disagree on it if two put it in opposite orders, each by more than any stated margin, and it's otherwise too close to tell if one is within that margin. Signs are counted likewise. A percentage is null where the mean size is within the margin. Agreement between methods doesn't show that they're right.", "quantities": [{"quantity": "the energy of 5 CH4(g) + H2O(g) → CHCHCCHCO* + 9.5 H2(g), in eV", "methods_and_checks": ["Plane-wave PAW DFT. rev-vdW-DF2 made the structures and vibrations, from starts that learned potentials proposed, and r²SCAN+rVV10, optB88-vdW and RPBE are single points on those structures. optB88-vdW is close kin to rev-vdW-DF2, so their agreement shows little, and RPBE has no dispersion, so it binds large fragments too weakly. A star marks what is adsorbed. Each fragment is alone in its cell on a clean face, where a film that grows is crowded and rough. Energies are electronic, with no zero-point energy unless they say so. Against 9 binding energies of H, O and small molecules on Ru, Rh and Ir, derived from measurements, the mean absolute error was 0.33 eV (29% of the mean size) in rev-vdW-DF2, 0.49 (43%) in r²SCAN+rVV10, 0.33 (29%) in optB88-vdW and 0.29 (25%) in RPBE. In rev-vdW-DF2, all of them were too strong. RPBE's error is mostly that of NH₃ and two alkanes, which it binds too weakly or not at all. In rev-vdW-DF2, 7 differences between them of over 0.2 eV (0.61 on average) were 25% off, and 100% had the right sign. So rev-vdW-DF2 missed our pass mark (0.2 eV and 25%, with differences under 50% off and 85% right in sign). Trends between faces are barely tested. No measured case had a halogen, a precursor or a large ligand, or was on Mo or a compound."], "members": [{"member": "Cu(111)", "rev-vdW-DF2": 7.97, "r²SCAN+rVV10": 8.33, "optB88-vdW": 7.94, "RPBE": 9.91}, {"member": "Ir(100)", "rev-vdW-DF2": 4.2, "r²SCAN+rVV10": 4.63, "optB88-vdW": 4.3, "RPBE": 6.21}], "agreement": {"margin": 0.05, "all methods but RPBE": {"on_each_member's_sign": {"agree": 2, "disagree": 0}, "on_each_pair's_order": {"agree": 1, "disagree": 0}}, "all methods": {"on_each_member's_sign": {"agree": 2, "disagree": 0}, "on_each_pair's_order": {"agree": 1, "disagree": 0}}, "r²SCAN+rVV10 against rev-vdW-DF2": {"on_each_member's_sign": {"agree": 2, "disagree": 0}, "on_each_pair's_order": {"agree": 1, "disagree": 0}, "mean_difference": 0.395, "mean_absolute_difference_as_percent_of_the_mean_size": 6.5, "mean_absolute_difference_in_changes_between_members_as_percent_of_their_mean_size": 1.9}, "optB88-vdW against rev-vdW-DF2": {"on_each_member's_sign": {"agree": 2, "disagree": 0}, "on_each_pair's_order": {"agree": 1, "disagree": 0}, "mean_difference": 0.035, "mean_absolute_difference_as_percent_of_the_mean_size": 1.1, "mean_absolute_difference_in_changes_between_members_as_percent_of_their_mean_size": 3.4}, "RPBE against rev-vdW-DF2": {"on_each_member's_sign": {"agree": 2, "disagree": 0}, "on_each_pair's_order": {"agree": 1, "disagree": 0}, "mean_difference": 1.98, "mean_absolute_difference_as_percent_of_the_mean_size": 32.5, "mean_absolute_difference_in_changes_between_members_as_percent_of_their_mean_size": 1.9}}}]}